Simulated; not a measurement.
{"formula": "Eu2(C4O4)2(C2O4)·4H2O", "space_group": "P2_1/c", "property": "magnetic ordering temperature, exchange couplings and magnons", "method": {"name": "r²SCAN+U (U = 5.4 eV on Eu) linear response, with a classical Monte Carlo", "program": "The DFT code and UppASD 6.0.2", "known_error": "Our tests had too few crystals with such spins to give its error."}, "notes": ["These values belong to the calculated collinear order, which may well not be the real one, and another order would have others.", "The spins are turned slightly, with all the electrons free to relax, and the energy is mapped on E = −Σ J e·e over pairs of unit vectors, so a positive J favours parallel spins.", "The response is on a k-mesh of 36 points, with 732 empty bands and a smearing of 0.05 eV.", "The Curie–Weiss temperature is much rougher than an ordering temperature, and can have the wrong sign where couplings compete.", "With the same couplings, quantum spins S would have mean-field and Curie–Weiss temperatures (S + 1)/S times as large as these classical ones.", "The model leaves out the spins' dipolar energy, which matters where they order at a few kelvin.", "With a U the couplings and magnons may still be too strong. Classical spins order too low, which can hide that in the temperature.", "The remaining notes are on the crystal's structure and ground state.", "r²SCAN puts Eu's filled 4f levels too high, which narrows the gap of a compound of divalent Eu or closes it, and its volume can be 5% too small. It also binds trivalent Eu too weakly, by about 0.6 eV for each Eu atom beyond its usual error, in our test against measurement.", "Beside the open 4f shell of trivalent Ce, Eu or Yb, the gap in r²SCAN+rVV10 usually opens at the 4f levels, and was 4 to 8 times too narrow in our tests on five oxides.", "r²SCAN+rVV10 can choose the wrong magnetic order, or give one to a crystal that really has none."], "caution": "Some of these results are doubtful; see the notes after them.", "structure": {"cell": {"a": 9.633, "b": 9.622, "c": 9.932, "beta": 119.43}, "sites": [["Eu", "4e", 0.2327, 0.0579, 0.3681], ["H", "4e", -0.0171, 0.1292, 0.0436], ["H", "4e", 0.043, 0.7344, 0.3545], ["H", "4e", 0.1617, 0.1225, 0.8593], ["H", "4e", 0.2409, 0.1723, 0.0351], ["C", "4e", 0.0694, 0.0162, 0.5827], ["C", "4e", 0.2922, 0.6464, 0.6502], ["C", "4e", 0.3279, 0.7474, 0.0656], ["C", "4e", 0.4509, 0.6588, 0.7815], ["C", "4e", 0.4919, 0.7351, 0.2003], ["O", "4e", 0.0351, 0.0106, 0.6901], ["O", "4e", 0.0409, 0.1823, 0.1399], ["O", "4e", 0.1755, 0.5732, 0.63], ["O", "4e", 0.2022, 0.0443, 0.5971], ["O", "4e", 0.2054, 0.2018, 0.9296], ["O", "4e", 0.2486, 0.6907, 0.9371], ["O", "4e", 0.3874, 0.1642, 0.263], ["O", "4e", 0.4875, 0.1011, 0.5902]], "relaxed_in": "r²SCAN+rVV10", "starting_structure": "a measured one from the Crystallography Open Database"}, "values": {"curie_temperature_K": null}, "ground_state": {"method": "r²SCAN+rVV10", "program": "dft", "energy_above_hull_meV_per_atom": 170, "magnetic_order": "ferromagnetic", "kind_of_order_is_decided_in_this_method": false}, "notes_on_the_results": {"notes": ["None of the figures below is given as a value, since its Eu has the moment of the trivalent ion, whose real orbital moment cancels its spin, so that the real crystal may lack the model's spins on Eu.", "In this calculation it is an insulator, with a gap of 0.74 eV. That is judged on a k-mesh, between whose points so narrow a gap may close. Its spins are Eu 6.00 μB, with what they induce around them.", "The chief couplings in meV, each with the first atom's number of such neighbours: Eu–Eu +0.02 (1 at 4.62 Å), −0.09 (1 at 6.31 Å), −0.01 (1 at 6.53 Å), −0.03 (2 at 8.19 Å).", "All of one atom's couplings add up to: Eu −0.17 meV. The model fades them out between 7 and 14 Å, and each sum is of the faded ones, though the chief couplings are given whole.", "Cooled in UppASD, the model ends in another collinear order, 0.19 meV per spin below this order. In that state the Eu–Eu pairs at 6.31 Å that are parallel in this order have a mean cosine of −1.00, and the Eu–Eu pairs at 8.19 Å that are parallel in this order have a mean cosine of −1.00.", "In a classical Monte Carlo (UppASD) the cooled state orders at 0.55 K, against 0.79 K in mean field. That state isn't the collinear order that was calculated. Couplings from small turns may not hold so far from the calculated order, so they suggest only that turning some spins would lower it. The Curie–Weiss temperature is −0.66 K for these classical spins.", "In our tests this response put near neighbours' couplings up to about 4 meV too far in favour of the order that it started from. With couplings as weak as these, that can decide whether the order is stable, and raise its temperature and its magnons' energies and speeds.", "The remaining notes are on the crystal's structure and ground state.", "Its Eu has a moment of about 6 μB, which marks it as trivalent, or nearly so. The real trivalent ion has no moment in its ground state, since its orbital moment, which is left out here, cancels its spin. r²SCAN+rVV10 also puts its one empty majority-spin 4f level at or just above the Fermi level, which closes any real gap or makes it far too narrow.", "The magnetic order is undecided, since the lowest states are too close to rank with confidence."]}, "run_times": {"this_property": ["r²SCAN+U single point (72 atoms, 3×3×3 k-mesh, spin-polarised, light settings): 36 s on 16 vCPUs (AMD EPYC).", "r²SCAN+U single point with exchange couplings (72 atoms, 36 k-points, spin-polarised): 18 min on 32 vCPUs (AMD EPYC).", "UppASD, classical Heisenberg Monte Carlo temperature scan with the model's ground state (4 spins and 124 couplings per cell, supercells of some thousands of spins): 23 s on 16 vCPUs (AMD EPYC).", "Together these used 9.6 vCPU-hours."]}}